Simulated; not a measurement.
{"formula": "LiPb2InI6", "space_group": "R3", "property": "relaxed structure and formation energy", "method": {"name": "r²SCAN+rVV10", "program": "dft"}, "notes": ["A learned potential took the relaxation's first steps, and DFT finished it. No distortion of lower symmetry was looked for, except any that an order of spins or orbitals brings, so the crystal may be unstable against one.", "The values with spin–orbit coupling rest on a further run, with no atom moved. All the others leave it out. In our tests on four compounds of Pb, formation energies lay 0.12 eV per atom below measured enthalpies on average without the coupling, and 0.03 below with it.", "The hull is built from a list of measured and predicted phases of these elements, in the same method. Most of those were relaxed by a learned potential and then loosely by DFT, which in a few left the potential's cell as it was.", "Without spin–orbit coupling, which lowers free atoms of Tl, Pb, Bi and Po, the cohesive energy is too high.", "A label such as Pb1 counts that element's sites, in the structure's order.", "The formation energy is relative to bcc Li, fcc Pb, fcc In and solid I₂.", "Our list of phases has no other structure of this formula, so none was compared.", "Without spin–orbit coupling, the gap in r²SCAN+rVV10 of a compound of Pb, Bi or Po can be far wider than the real one, as it is in PbTe and Bi₂Te₃.", "With spin–orbit coupling a gap in r²SCAN+rVV10 is usually too narrow, so it needn't be nearer the real one than the gap without."], "values": {"formation_energy_eV_per_atom": -0.762, "energy_above_hull_meV_per_atom": 55, "cohesive_energy_eV_per_atom": 2.68, "band_gap_eV": 1.96, "gap_is_direct": false, "least_direct_gap_eV": 2.17, "density_g_per_cm3": 5.33, "volume_Å3_per_atom": 40.4, "magnetic_order": "none", "formation_energy_with_spin_orbit_eV_per_atom": -0.704, "band_gap_with_spin_orbit_eV": 1.08, "least_direct_gap_with_spin_orbit_eV": 1.37, "dimensions_of_bonding": 3, "is_polar": true, "nearest_neighbours_Å": {"Li–I": 3.02, "Pb–I": 3.18, "In–I": 3.32}, "neighbours": {"Li": "6 I at 3.02 Å [LiI₆ octahedron]", "Pb1": "6 I (3 at 3.19 and 3 at 3.29 Å) [PbI₆ octahedron, angles 78 to 96°]", "Pb2": "6 I (3 at 3.18 and 3 at 3.27 Å) [PbI₆ octahedron, angles 82 to 94°]", "In": "6 I (3 at 3.32 and 3 at 3.51 Å) [InI₆ octahedron, angles 84 to 97°]", "I1": "1 Li at 3.02 Å, 2 Pb at 3.19 and 3.27 Å and 1 In at 3.51 Å", "I2": "1 Li at 3.02 Å, 2 Pb at 3.18 and 3.29 Å and 1 In at 3.32 Å"}, "lowest_mixture_of_other_formulas": [{"formula": "PbI2", "space_group": "P6_3mc", "share_of_atoms": 0.6, "formation_energy_eV_per_atom": -0.732, "structure_is_from": "the Materials Project"}, {"formula": "InI", "space_group": "Cmcm", "share_of_atoms": 0.2, "formation_energy_eV_per_atom": -0.522, "structure_is_from": "the Materials Project"}, {"formula": "LiI", "space_group": "Fm-3m", "share_of_atoms": 0.2, "formation_energy_eV_per_atom": -1.365, "structure_is_from": "the Materials Project"}], "energy_above_that_mixture_meV_per_atom": 55}, "structure": {"cell": {"a": 7.939, "c": 22.209}, "sites": [["Li", "3a", 0, 0, 0], ["Pb", "3a", 0, 0, 0.1835], ["Pb", "3a", 0, 0, 0.6724], ["In", "3a", 0, 0, 0.4902], ["I", "9b", 0.0194, 0.351, 0.5906], ["I", "9b", 0.0399, 0.6838, 0.749]], "relaxed_in": "r²SCAN+rVV10", "before_relaxation": {"source": "a calculated one from the Alexandria database", "space_group": "R3", "cell": {"a": 8.12, "c": 22.376}, "sites": [["Li", "3a", 0, 0, 0], ["Pb", "3a", 0, 0, 0.1846], ["Pb", "3a", 0, 0, 0.6747], ["In", "3a", 0, 0, 0.4874], ["I", "9b", 0.0169, 0.3406, 0.5903], ["I", "9b", 0.0498, 0.6872, 0.7488]]}}, "notes_on_the_results": {"notes": ["Through its 6 I, Li shares a face with 1 Pb, edges with 3 Pb, and corners with 3 Pb and 6 In. Through its 6 I, Pb1 shares a face with 1 Li, edges with 3 In, and corners with 3 Li and 6 Pb (Pb–I–Pb 126 to 139°). Through its 6 I, Pb2 shares a face with 1 In, edges with 3 Li, and corners with 6 Pb (Pb–I–Pb 126 to 139°) and 3 In. Through its 6 I, In shares a face with 1 Pb, edges with 3 Pb, and corners with 6 Li and 3 Pb.", "No moments survive from a start with parallel spins.", "The band gap is indirect, from the zone-boundary point k = (0, 0, 1.5) to the zone-boundary point k = (0, 0.5, 1). The least direct gap lies at the zone-boundary point k = (0, 0.5, 1). Here k is in the reciprocal axes of the conventional cell."], "on_the_method": {"known_error": "On compounds with a large volume per atom in our tests, it missed measured formation enthalpies by 0.06 eV per atom and volumes by 1.7% on average. Its competing phases and elements may have used any of our builds. Put on one zero, their energies agreed within 0.13 meV per atom in nine of ten, but about one magnetic run in fifty ended in another state."}}, "run_times": {"relaxation_and_ground_state": ["The learned potential PET-MAD, first guess at the structure, which DFT may not use (10 atoms): 12 s on 4 vCPUs (AMD EPYC).", "r²SCAN+rVV10 single point, 2 runs (10 atoms): 9 s (16 k-points) and 21 s (25 k-points, spin-polarised) on 4 vCPUs (Intel Xeon).", "r²SCAN+rVV10 relaxation (10 atoms, 25 k-points, 8 steps): 39 s on 4 vCPUs (Intel Xeon).", "r²SCAN+rVV10 relaxation (10 atoms, 100 k-points, 2 steps): 11 s on 16 vCPUs (Intel Xeon).", "r²SCAN+rVV10 single point with band energies, 2 runs (10 atoms, 25 k-points): 10 s (bands at 46 k-points) and 17 s (bands at 52 k-points) on 16 vCPUs (Intel Xeon).", "r²SCAN+rVV10 single point with band energies (10 atoms, 25 k-points, bands at 21 k-points): 23 s on 4 vCPUs (Intel Xeon).", "r²SCAN+rVV10+SOC single point with band energies, 2 runs (10 atoms, 16 k-points): 10 s (with a search for the band edges over many further k-points) and 16 s (bands at 11 k-points) on 16 vCPUs (Intel Xeon).", "Together these used 24 vCPU-minutes."]}}